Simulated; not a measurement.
{"formula": "La2MgPt2Al3", "space_group": "Cm", "property": "Bader charges", "method": {"name": "r²SCAN, with Bader's analysis of the density", "program": "our DFT code", "known_error": "In our tests on over 100 crystals, our DFT code's and VASP's mean charges of an element differed by 0.01 e in the median, and by about 0.3 e at most, in perchlorates, where our DFT code's match a calculation with all the electrons."}, "notes": ["Sites are numbered by element in the order of the structure's list, and are given only where an element's atoms differ by 0.05 e or more.", "A Bader charge is not an oxidation state: in a salt it's usually smaller, and in an alloy it also counts how the atoms share the space.", "Our own script averages the atoms' charges, and gives any maximum of the density on a bond between two like atoms of a non-metal or metalloid to those atoms.", "Electrons between the atoms, as in an electride, count as an atom's unless the density has a maximum there.", "The values leave out spin–orbit coupling."], "structure": {"cell": {"a": 11.113, "b": 4.284, "c": 7.328, "beta": 89.78}, "sites": [["La", "2a", 0, 0, 0], ["La", "2a", 0.1158, 0, 0.5126], ["Mg", "2a", 0.3957, 0, 0.3154], ["Pt", "2a", 0.2719, 0, 0.0044], ["Pt", "2a", 0.8337, 0, 0.5207], ["Al", "2a", 0.3869, 0, 0.7058], ["Al", "2a", 0.7226, 0, 0.2027], ["Al", "2a", 0.7237, 0, 0.8241]], "relaxed_in": "r²SCAN", "starting_structure": "a calculated one from the Open Quantum Materials Database"}, "values": {"mean_charges_e": {"La": 1.39, "Mg": 1.33, "Pt": -3.61, "Al": 1.04}, "charges_of_unlike_sites_e": {"Pt1": -3.71, "Pt2": -3.51, "Al1": 1.09, "Al2": 0.82, "Al3": 1.21}, "mean_basin_volumes_Å3": {"La": 24.1, "Mg": 8.7, "Pt": 37.1, "Al": 14.4}}, "ground_state": {"method": "r²SCAN", "program": "our DFT code", "energy_above_hull_meV_per_atom": 26, "magnetic_order": "none"}, "run_times": {"this_property": ["Our DFT code, r²SCAN single point with Bader charges (8 atoms, 540 k-points): 19 s on 16 vCPUs (AMD EPYC)."]}}